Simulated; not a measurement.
{"formula": "SrPd2Al9", "space_group": "I4_1/amd", "property": "relaxed structure and formation energy", "method": {"name": "r²SCAN", "program": "dft", "known_error": "On alloys and other crystals with few anions or none in our tests, it missed measured formation enthalpies by 0.05 eV per atom and volumes by 1.5% on average. Its competing phases and elements may have used any of our builds. Put on one zero, their energies agreed within 0.13 meV per atom in nine of ten, but about one magnetic run in fifty ended in another state."}, "notes": ["A learned potential took the relaxation's first steps, and DFT finished it. No distortion of lower symmetry was looked for, except any that an order of spins or orbitals brings, so the crystal may be unstable against one.", "The hull is built from a list of measured and predicted phases of these elements, in the same method. Most of those were relaxed by a learned potential and then loosely by DFT, which in a few left the potential's cell as it was.", "In our tests the cohesive energies of 22 transition metals missed by 0.4 eV per atom on average, and a compound carries its elements' errors in proportion.", "The states at the Fermi level are averaged over about 0.1 eV.", "A label such as Al1 counts that element's sites, in the structure's order.", "The formation energy is relative to fcc Sr (ferromagnetic in r²SCAN, unlike the real metal; the moments lower that metal by about 8 meV per Sr atom), fcc Pd (ferromagnetic in r²SCAN, unlike the real metal; the moments lower that metal by about 10 meV per Pd atom) and fcc Al.", "Our list of phases has no other structure of this formula, so none was compared."], "structure": {"origin_choice": 2, "cell": {"a": 10.784, "c": 7.174}, "sites": [["Sr", "4a", 0, 0.75, 0.125], ["Pd", "8d", 0, 0, 0.5], ["Al", "4b", 0, 0.25, 0.375], ["Al", "32i", 0.1228, 0.0478, 0.1847]], "relaxed_in": "r²SCAN", "before_relaxation": {"source": "a calculated one from the Alexandria database", "space_group": "I4_1/amd", "origin_choice": 2, "cell": {"a": 10.766, "c": 7.38}, "sites": [["Sr", "4a", 0, 0.75, 0.125], ["Pd", "8d", 0, 0, 0.5], ["Al", "4b", 0, 0.25, 0.375], ["Al", "32i", 0.1229, 0.0466, 0.1847]]}}, "values": {"formation_energy_eV_per_atom": -0.431, "energy_above_hull_meV_per_atom": 22, "cohesive_energy_eV_per_atom": 3.96, "band_gap_eV": 0.0, "states_at_fermi_level_per_eV_per_atom": 0.39, "unenhanced_sommerfeld_coefficient_mJ_per_K2_per_mol_of_atoms": 0.92, "density_g_per_cm3": 4.33, "volume_Å3_per_atom": 17.38, "magnetic_order": "none", "dimensions_of_bonding": 3, "is_polar": false, "nearest_neighbours_Å": {"Pd–Al": 2.62, "Sr–Al": 3.38}, "neighbours": {"Sr": "18 Al (8 at 3.38, 8 at 3.50 and 2 at 3.59 Å) and 4 Pd at 3.81 Å", "Pd": "10 Al (4 at 2.62, 4 at 2.67 and 2 at 2.84 Å) and 2 Sr at 3.81 Å", "Al1": "4 Pd at 2.84 Å, 8 Al at 2.89 Å and 2 Sr at 3.59 Å", "Al2": "2 Pd at 2.62 and 2.67 Å, 8 Al at 2.65 to 2.99 Å and 2 Sr at 3.38 and 3.50 Å"}, "lowest_mixture_of_other_formulas": [{"formula": "SrPd2Al8", "space_group": "C2/m", "share_of_atoms": 0.917, "formation_energy_eV_per_atom": -0.494, "structure_is_by_analogy": true}, {"formula": "Al", "share_of_atoms": 0.083}], "energy_above_that_mixture_meV_per_atom": 22}, "notes_on_the_results": {"notes": ["The relaxed crystal is itself among the listed phases, one from Alexandria.", "No moments survive from a start with parallel spins."]}, "run_times": {"relaxation_and_ground_state": ["The learned potential PET-MAD, first guess at the structure, which DFT may not use (24 atoms): 13 s on 4 vCPUs (Intel Xeon).", "r²SCAN single point, 2 runs (24 atoms): 16 s (96 k-points, light settings) and 25 s (32 k-points, spin-polarised) on 4 vCPUs (AMD EPYC).", "r²SCAN single point, 2 runs (24 atoms): 9 s (96 k-points, spin-polarised, light settings) and 13 s (256 k-points) on 16 vCPUs (AMD EPYC).", "r²SCAN relaxation (24 atoms, 96 k-points, 5 steps): 12 s on 16 vCPUs (AMD EPYC).", "r²SCAN single point with band energies (24 atoms, 108 k-points, bands at 72 k-points): 19 s on 16 vCPUs (AMD EPYC).", "Together these used 18 vCPU-minutes."]}}